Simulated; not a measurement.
{"material": "amorphous Ti₀.₇Ca₀.₃O₁.₇ on 4H-SiC", "family": "amorphous insulators on GaN and silicon carbide", "design": {"channel": "4H-SiC", "host": "Ti", "guest": "Ca", "share": 0.3, "nitrogen": 0}, "what": "one periodic stack of amorphous Ti₀.₇Ca₀.₃O₁.₇ and 4H-SiC(0001), with two interfaces", "formula": "Ca11Ti26C120H24O75Si120", "method": "Quenched from the melt with the learned potential PET-MAD, and partly relaxed in r²SCAN with the channel's inner planes held. The barriers use this stack's line-up, HSE06 edges for the channel, and dielectric-dependent PBE0 edges for the vibrating glass. The channel is two mirrored halves, whose backs are capped with hydrogen and face each other across a gap.", "check_against_measurements": {"summary": "Barriers for holes were compared with 18 photoemission values from three groups, mostly of simple oxides on GaN. A change of insulator within one group's values was 0.63 eV off, against 1.03 eV for predicting no change, but among the metal oxides alone it was hardly better than predicting no change. Barriers for electrons failed the same check (1.6 eV off, no better than no change), and oxynitrides, the interface's own dipole and the other properties are unchecked.", "properties": {"barrier for holes": {"bar": "missed, with an error in a change of 0.63 eV, where 0.5 was allowed and predicting no change gives 1.03", "least_change_taken_as_resolved": "0.65 eV"}}, "failed": {"barrier for electrons": "an error in a change of 1.63 eV, against a bar of 0.50 and 1.60 for predicting no change"}}, "known_limit": "Against 12 measured cases on GaN and SiC, ten of this method's conduction edges were within about 0.8 eV, as often high as low. MgO's was about 3 eV too low, and that of an oxide of Al and Ti 1.5 eV too high. So a change in the barrier for electrons between insulators was no better than predicting none.", "caveats": ["By our own rule, a cell is partly crystallised if its cations' strongest Bragg peak is over half a perfect crystal's. Glassy ones have 0.15 to 0.4 of it, and some lie between.", "The hybrid's gaps of these glasses can miss those of real films by about 2 eV either way. Silica's is 9.9 eV against a measured 8.9 (Afanas'ev and Stesmans, 2000), and MgO's barriers on GaN are 2.3 eV for holes and 0.1 for electrons, against a measured 1.2 and 2.8 (Supardan and colleagues, 2019)."], "quench_ps": 13.8, "partly_crystallised": false, "strongest_bragg_peak_of_the_cations": 0.278, "barriers_ev": {"electrons": -0.23, "holes": 2.195}, "r2scan_gap_at_one_k_point_ev": 1.901, "largest_force_left_ev_angstrom": 0.06, "structure_from_learned_potential": {"lattice_angstrom": [[9.228, 5.328, 0.0], [-9.228, 5.328, 0.0], [0.0, 0.0, 44.052]], "sites_fractional": [["Si", 0.0033, 0.504, 0.6228], ["Si", 0.1695, 0.8323, 0.622], ["Si", 0.001, 0.0014, 0.6221], ["Si", 0.1688, 0.3319, 0.6221], ["Si", 0.3319, 0.6629, 0.6219], ["Si", 0.3326, 0.1647, 0.6222], ["Si", 0.5001, 0.5003, 0.6228], ["Si", 0.6694, 0.8329, 0.6222], ["Si", 0.4995, 0.0001, 0.6216], ["Si", 0.667, 0.3291, 0.6237], ["Si", 0.8279, 0.6635, 0.6233], ["Si", 0.8313, 0.1625, 0.6223], ["C", 0.1683, 0.6668, 0.6071], ["C", 0.3331, 0.9998, 0.6073], ["C", 0.1674, 0.1656, 0.6074], ["C", 0.334, 0.4983, 0.6075], ["C", 0.5006, 0.8321, 0.6088], ["C", 0.5011, 0.3328, 0.6092], ["C", 0.665, 0.6654, 0.6076], ["C", 0.8342, 0.999, 0.6074], ["C", 0.6672, 0.1656, 0.6076], ["C", 0.8326, 0.4984, 0.6089], ["C", 0.9991, 0.8313, 0.6095], ["C", 0.0, 0.3329, 0.6094], ["Si", 0.1669, 0.6667, 0.5648], ["Si", 0.3332, 0.0, 0.5648], ["Si", 0.1668, 0.1665, 0.5649], ["Si", 0.3336, 0.4997, 0.5649], ["Si", 0.5001, 0.833, 0.5654], ["Si", 0.5003, 0.3334, 0.5656], ["Si", 0.6662, 0.6663, 0.565], ["Si", 0.8334, 0.9998, 0.5649], ["Si", 0.6669, 0.1668, 0.565], ["Si", 0.8329, 0.4996, 0.5656], ["Si", 0.9996, 0.8328, 0.5657], ["Si", 0.9999, 0.3333, 0.5656], ["C", 0.1667, 0.5, 0.5508], ["C", 0.3333, 0.8333, 0.5508], ["C", 0.1667, 1.0, 0.5508], ["C", 0.3333, 0.3333, 0.5508], ["C", 0.5, 0.6667, 0.5508], ["C", 0.5, 0.1667, 0.5508], ["C", 0.6667, 0.5, 0.5508], ["C", 0.8333, 0.8333, 0.5508], ["C", 0.6667, 1.0, 0.5508], ["C", 0.8333, 0.3333, 0.5508], ["C", 0.0, 0.6667, 0.5508], ["C", 0.0, 0.1667, 0.5508], ["Si", 0.1667, 0.5, 0.5078], ["Si", 0.3333, 0.8333, 0.5078], ["Si", 0.1667, 1.0, 0.5078], ["Si", 0.3333, 0.3333, 0.5078], ["Si", 0.5, 0.6667, 0.5078], ["Si", 0.5, 0.1667, 0.5078], ["Si", 0.6667, 0.5, 0.5078], ["Si", 0.8333, 0.8333, 0.5078], ["Si", 0.6667, 1.0, 0.5078], ["Si", 0.8333, 0.3333, 0.5078], ["Si", 0.0, 0.6667, 0.5078], ["Si", 0.0, 0.1667, 0.5078], ["C", 0.1667, 0.6667, 0.4935], ["C", 0.3333, 0.0, 0.4935], ["C", 0.1667, 0.1667, 0.4935], ["C", 0.3333, 0.5, 0.4935], ["C", 0.5, 0.8333, 0.4935], ["C", 0.5, 0.3333, 0.4935], ["C", 0.6667, 0.6667, 0.4935], ["C", 0.8333, 0.0, 0.4935], ["C", 0.6667, 0.1667, 0.4935], ["C", 0.8333, 0.5, 0.4935], ["C", 0.0, 0.8333, 0.4935], ["C", 0.0, 0.3333, 0.4935], ["Si", 0.1667, 0.6667, 0.4506], ["Si", 0.3333, 0.0, 0.4506], ["Si", 0.1667, 0.1667, 0.4506], ["Si", 0.3333, 0.5, 0.4506], ["Si", 0.5, 0.8333, 0.4506], ["Si", 0.5, 0.3333, 0.4506], ["Si", 0.6667, 0.6667, 0.4506], ["Si", 0.8333, 0.0, 0.4506], ["Si", 0.6667, 0.1667, 0.4506], ["Si", 0.8333, 0.5, 0.4506], ["Si", 0.0, 0.8333, 0.4506], ["Si", 0.0, 0.3333, 0.4506], ["C", 1.0, 0.5, 0.4365], ["C", 0.1667, 0.8333, 0.4365], ["C", 0.0, 0.0, 0.4365], ["C", 0.1667, 0.3333, 0.4365], ["C", 0.3333, 0.6667, 0.4365], ["C", 0.3333, 0.1667, 0.4365], ["C", 0.5, 0.5, 0.4365], ["C", 0.6667, 0.8333, 0.4365], ["C", 0.5, 1.0, 0.4365], ["C", 0.6667, 0.3333, 0.4365], ["C", 0.8333, 0.6667, 0.4365], ["C", 0.8333, 0.1667, 0.4365], ["Si", 1.0, 0.5, 0.3935], ["Si", 0.1667, 0.8333, 0.3935], ["Si", 0.0, 0.0, 0.3935], ["Si", 0.1667, 0.3333, 0.3935], ["Si", 0.3333, 0.6667, 0.3935], ["Si", 0.3333, 0.1667, 0.3935], ["Si", 0.5, 0.5, 0.3935], ["Si", 0.6667, 0.8333, 0.3935], ["Si", 0.5, 1.0, 0.3935], ["Si", 0.6667, 0.3333, 0.3935], ["Si", 0.8333, 0.6667, 0.3935], ["Si", 0.8333, 0.1667, 0.3935], ["C", 0.1667, 0.6667, 0.3791], ["C", 0.3333, 0.0, 0.3791], ["C", 0.1667, 0.1667, 0.3791], ["C", 0.3333, 0.5, 0.3791], ["C", 0.5, 0.8333, 0.3791], ["C", 0.5, 0.3333, 0.3791], ["C", 0.6667, 0.6667, 0.3791], ["C", 0.8333, 0.0, 0.3791], ["C", 0.6667, 0.1667, 0.3791], ["C", 0.8333, 0.5, 0.3791], ["C", 0.0, 0.8333, 0.3791], ["C", 0.0, 0.3333, 0.3791], ["H", 0.1667, 0.6667, 0.3549], ["H", 0.3333, 0.0, 0.3549], ["H", 0.1667, 0.1667, 0.3549], ["H", 0.3333, 0.5, 0.3549], ["H", 0.5, 0.8333, 0.3549], ["H", 0.5, 0.3333, 0.3549], ["H", 0.6667, 0.6667, 0.3549], ["H", 0.8333, 0.0, 0.3549], ["H", 0.6667, 0.1667, 0.3549], ["H", 0.8333, 0.5, 0.3549], ["H", 0.0, 0.8333, 0.3549], ["H", 0.0, 0.3333, 0.3549], ["Si", 0.0011, 0.5052, 0.9991], ["Si", 0.1691, 0.8413, 0.9998], ["Si", 0.9981, 0.0014, 0.0003], ["Si", 0.1699, 0.3364, 0.9985], ["Si", 0.3369, 0.676, 0.9996], ["Si", 0.3319, 0.1693, 0.0028], ["Si", 0.4995, 0.502, 0.9999], ["Si", 0.6653, 0.841, 0.9985], ["Si", 0.4999, 0.0063, 0.0005], ["Si", 0.6707, 0.3413, 0.9997], ["Si", 0.837, 0.6733, 0.0003], ["Si", 0.8351, 0.1746, 0.9989], ["C", 0.1676, 0.6721, 0.0132], ["C", 0.3337, 0.0039, 0.0154], ["C", 0.1645, 0.1697, 0.0145], ["C", 0.3343, 0.505, 0.0134], ["C", 0.5013, 0.8397, 0.0146], ["C", 0.5017, 0.3373, 0.0145], ["C", 0.667, 0.6714, 0.0124], ["C", 0.8328, 0.0042, 0.0138], ["C", 0.6673, 0.1728, 0.0138], ["C", 0.8363, 0.5059, 0.0145], ["C", 0.0016, 0.8375, 0.0148], ["C", 0.0051, 0.3403, 0.0132], ["Si", 0.1666, 0.6674, 0.0566], ["Si", 0.3333, 0.0002, 0.0577], ["Si", 0.1656, 0.1672, 0.0573], ["Si", 0.3332, 0.5007, 0.0567], ["Si", 0.5005, 0.8345, 0.0571], ["Si", 0.5008, 0.3342, 0.0573], ["Si", 0.6666, 0.6677, 0.0565], ["Si", 0.8329, 0.0006, 0.0567], ["Si", 0.6668, 0.1677, 0.0568], ["Si", 0.8341, 0.5009, 0.0572], ["Si", 0.0003, 0.8338, 0.0573], ["Si", 0.0013, 0.3347, 0.0565], ["C", 0.1667, 0.5, 0.0713], ["C", 0.3333, 0.8333, 0.0713], ["C", 0.1667, 1.0, 0.0713], ["C", 0.3333, 0.3333, 0.0713], ["C", 0.5, 0.6667, 0.0713], ["C", 0.5, 0.1667, 0.0713], ["C", 0.6667, 0.5, 0.0713], ["C", 0.8333, 0.8333, 0.0713], ["C", 0.6667, 1.0, 0.0713], ["C", 0.8333, 0.3333, 0.0713], ["C", 0.0, 0.6667, 0.0713], ["C", 0.0, 0.1667, 0.0713], ["Si", 0.1667, 0.5, 0.1143], ["Si", 0.3333, 0.8333, 0.1143], ["Si", 0.1667, 1.0, 0.1143], ["Si", 0.3333, 0.3333, 0.1143], ["Si", 0.5, 0.6667, 0.1143], ["Si", 0.5, 0.1667, 0.1143], ["Si", 0.6667, 0.5, 0.1143], ["Si", 0.8333, 0.8333, 0.1143], ["Si", 0.6667, 1.0, 0.1143], ["Si", 0.8333, 0.3333, 0.1143], ["Si", 0.0, 0.6667, 0.1143], ["Si", 0.0, 0.1667, 0.1143], ["C", 0.1667, 0.6667, 0.1286], ["C", 0.3333, 0.0, 0.1286], ["C", 0.1667, 0.1667, 0.1286], ["C", 0.3333, 0.5, 0.1286], ["C", 0.5, 0.8333, 0.1286], ["C", 0.5, 0.3333, 0.1286], ["C", 0.6667, 0.6667, 0.1286], ["C", 0.8333, 0.0, 0.1286], ["C", 0.6667, 0.1667, 0.1286], ["C", 0.8333, 0.5, 0.1286], ["C", 0.0, 0.8333, 0.1286], ["C", 0.0, 0.3333, 0.1286], ["Si", 0.1667, 0.6667, 0.1715], ["Si", 0.3333, 0.0, 0.1715], ["Si", 0.1667, 0.1667, 0.1715], ["Si", 0.3333, 0.5, 0.1715], ["Si", 0.5, 0.8333, 0.1715], ["Si", 0.5, 0.3333, 0.1715], ["Si", 0.6667, 0.6667, 0.1715], ["Si", 0.8333, 0.0, 0.1715], ["Si", 0.6667, 0.1667, 0.1715], ["Si", 0.8333, 0.5, 0.1715], ["Si", 0.0, 0.8333, 0.1715], ["Si", 0.0, 0.3333, 0.1715], ["C", 1.0, 0.5, 0.1856], ["C", 0.1667, 0.8333, 0.1856], ["C", 0.0, 0.0, 0.1856], ["C", 0.1667, 0.3333, 0.1856], ["C", 0.3333, 0.6667, 0.1856], ["C", 0.3333, 0.1667, 0.1856], ["C", 0.5, 0.5, 0.1856], ["C", 0.6667, 0.8333, 0.1856], ["C", 0.5, 1.0, 0.1856], ["C", 0.6667, 0.3333, 0.1856], ["C", 0.8333, 0.6667, 0.1856], ["C", 0.8333, 0.1667, 0.1856], ["Si", 1.0, 0.5, 0.2286], ["Si", 0.1667, 0.8333, 0.2286], ["Si", 0.0, 0.0, 0.2286], ["Si", 0.1667, 0.3333, 0.2286], ["Si", 0.3333, 0.6667, 0.2286], ["Si", 0.3333, 0.1667, 0.2286], ["Si", 0.5, 0.5, 0.2286], ["Si", 0.6667, 0.8333, 0.2286], ["Si", 0.5, 1.0, 0.2286], ["Si", 0.6667, 0.3333, 0.2286], ["Si", 0.8333, 0.6667, 0.2286], ["Si", 0.8333, 0.1667, 0.2286], ["C", 0.1667, 0.6667, 0.2429], ["C", 0.3333, 0.0, 0.2429], ["C", 0.1667, 0.1667, 0.2429], ["C", 0.3333, 0.5, 0.2429], ["C", 0.5, 0.8333, 0.2429], ["C", 0.5, 0.3333, 0.2429], ["C", 0.6667, 0.6667, 0.2429], ["C", 0.8333, 0.0, 0.2429], ["C", 0.6667, 0.1667, 0.2429], ["C", 0.8333, 0.5, 0.2429], ["C", 0.0, 0.8333, 0.2429], ["C", 0.0, 0.3333, 0.2429], ["H", 0.1667, 0.6667, 0.2672], ["H", 0.3333, 0.0, 0.2672], ["H", 0.1667, 0.1667, 0.2672], ["H", 0.3333, 0.5, 0.2672], ["H", 0.5, 0.8333, 0.2672], ["H", 0.5, 0.3333, 0.2672], ["H", 0.6667, 0.6667, 0.2672], ["H", 0.8333, 0.0, 0.2672], ["H", 0.6667, 0.1667, 0.2672], ["H", 0.8333, 0.5, 0.2672], ["H", 0.0, 0.8333, 0.2672], ["H", 0.0, 0.3333, 0.2672], ["O", 0.0583, 0.7366, 0.788], ["O", 0.8917, 0.4313, 0.8427], ["Ca", 0.6589, 0.7257, 0.8859], ["Ti", 0.6665, 0.6688, 0.6893], ["O", 0.2802, 0.6393, 0.7649], ["Ca", 0.344, 0.7762, 0.8672], ["O", 0.1917, 0.3344, 0.9605], ["Ti", 0.1733, 0.1894, 0.804], ["O", 0.9058, 0.4097, 0.7733], ["O", 0.6736, 0.5422, 0.7152], ["O", 0.3857, 0.7776, 0.8156], ["Ti", 0.9462, 0.5262, 0.802], ["O", 0.3704, 0.9002, 0.913], ["O", 0.6676, 0.3159, 0.661], ["O", 0.4917, 0.6442, 0.7081], ["O", 0.6618, 0.9883, 0.9093], ["O", 0.0037, 0.0204, 0.6593], ["O", 0.3244, 0.1553, 0.6598], ["O", 0.1215, 0.5708, 0.8813], ["Ti", 0.4063, 0.1246, 0.7686], ["O", 0.1379, 0.5558, 0.8126], ["O", 0.8411, 0.1902, 0.9633], ["O", 0.8916, 0.8817, 0.9055], ["O", 0.5009, 0.1754, 0.805], ["O", 0.0089, 0.1787, 0.7811], ["Ca", 0.841, 0.5022, 0.6924], ["O", 0.8317, 0.1389, 0.8325], ["Ti", 0.3077, 0.5488, 0.8027], ["Ti", 0.9691, 0.3066, 0.8503], ["Ti", 0.9965, 0.8546, 0.9335], ["O", 0.3043, 0.381, 0.9022], ["O", 0.4494, 0.7038, 0.9082], ["O", 0.0168, 0.5296, 0.6594], ["Ca", 0.5932, 0.514, 0.7665], ["O", 0.2213, 0.0874, 0.7786], ["O", 0.363, 0.9284, 0.7643], ["O", 0.6728, 0.9458, 0.7882], ["Ti", 0.3407, 0.9858, 0.6871], ["Ti", 0.9615, 0.5783, 0.8763], ["O", 0.8539, 0.6824, 0.9626], ["O", 0.4062, 0.5642, 0.8446], ["O", 0.3238, 0.1683, 0.9655], ["Ti", 0.8796, 0.7571, 0.8127], ["O", 0.1475, 0.3263, 0.8427], ["Ca", 0.1045, 0.9642, 0.8657], ["Ca", 0.8842, 0.0775, 0.93], ["O", 0.688, 0.8347, 0.6593], ["O", 0.5136, 0.3676, 0.8613], ["Ti", 0.5039, 0.8462, 0.935], ["Ti", 0.4426, 0.1545, 0.8437], ["Ti", 0.3353, 0.3846, 0.8608], ["Ti", 0.8706, 0.0232, 0.7999], ["Ti", 0.5788, 0.8038, 0.8152], ["O", 0.2936, 0.3324, 0.708], ["Ti", 0.8406, 0.5171, 0.9395], ["Ti", 0.3238, 0.5043, 0.688], ["Ca", 0.0081, 0.3275, 0.739], ["O", 0.6915, 0.3737, 0.9628], ["Ti", 0.6077, 0.3547, 0.8954], ["O", 0.1889, 0.8336, 0.659], ["Ca", 0.0251, 0.8627, 0.7403], ["O", 0.1848, 0.3293, 0.659], ["O", 0.0099, 0.016, 0.8248], ["O", 0.4818, 0.4777, 0.9623], ["O", 0.5933, 0.8961, 0.855], ["O", 0.5024, 0.1169, 0.7091], ["O", 0.1711, 0.994, 0.9151], ["O", 0.1797, 0.5147, 0.7077], ["O", 0.7361, 0.7805, 0.8319], ["O", 0.994, 0.5122, 0.9611], ["O", 0.3166, 0.9726, 0.8515], ["Ca", 0.496, 0.3222, 0.6978], ["O", 0.978, 0.6826, 0.9134], ["O", 0.6511, 0.8488, 0.9615], ["O", 0.3293, 0.83, 0.7056], ["O", 0.3181, 0.6428, 0.6587], ["O", 0.814, 0.1405, 0.6594], ["O", 0.8025, 0.652, 0.6601], ["O", 0.2925, 0.3789, 0.7899], ["O", 0.4884, 0.2903, 0.7499], ["O", 0.69, 0.0028, 0.7089], ["O", 0.9014, 0.2165, 0.886], ["O", 0.8757, 0.8616, 0.779], ["Ti", 0.1619, 0.162, 0.6884], ["O", 0.0406, 0.6809, 0.7136], ["Ti", 0.8331, 0.9904, 0.6884], ["Ti", 0.2485, 0.7631, 0.7864], ["O", 0.4999, 0.5082, 0.6605], ["O", 0.4463, 0.2245, 0.9177], ["O", 0.2813, 0.1957, 0.8409], ["O", 0.8158, 0.8327, 0.709], ["O", 0.8149, 0.4171, 0.9021], ["Ti", 0.3553, 0.3274, 0.94], ["Ca", 0.2019, 0.5275, 0.9277], ["Ca", 0.4983, 0.8269, 0.739], ["O", 0.9703, 0.7222, 0.8495], ["O", 0.1754, 0.8649, 0.9627], ["O", 0.9906, 0.9863, 0.9631], ["O", 0.9999, 0.1301, 0.7101], ["O", 0.4814, 0.0015, 0.9633], ["O", 0.2079, 0.0324, 0.7084], ["Ti", 0.6773, 0.1555, 0.6894], ["O", 0.5087, 0.6519, 0.7879], ["O", 0.7837, 0.5726, 0.8002], ["O", 0.6012, 0.1781, 0.8698], ["Ti", 0.3327, 0.0134, 0.936], ["Ti", 0.1628, 0.668, 0.6889], ["Ti", 0.6982, 0.0756, 0.8721], ["O", 0.8084, 0.2938, 0.7115], ["O", 0.4973, 0.0116, 0.6584], ["O", 0.3458, 0.6916, 0.9627], ["O", 0.6577, 0.5257, 0.9109]]}, "structure_after_r2scan": {"lattice_angstrom": [[9.228, 5.328, 0.0], [-9.228, 5.328, 0.0], [0.0, 0.0, 44.052]], "sites_fractional": [["Si", 0.0024, 0.5029, 0.6224], ["Si", 0.1685, 0.831, 0.6216], ["Si", 0.9997, 0.0003, 0.6216], ["Si", 0.1679, 0.3307, 0.6217], ["Si", 0.3308, 0.6613, 0.6216], ["Si", 0.3317, 0.1637, 0.6221], ["Si", 0.4992, 0.499, 0.6223], ["Si", 0.6684, 0.8317, 0.6219], ["Si", 0.4987, 0.9998, 0.6218], ["Si", 0.6659, 0.3278, 0.6237], ["Si", 0.8274, 0.6623, 0.6229], ["Si", 0.8297, 0.1612, 0.6222], ["C", 0.1675, 0.6658, 0.607], ["C", 0.3325, 0.9988, 0.6074], ["C", 0.1666, 0.1645, 0.6073], ["C", 0.3332, 0.4973, 0.6073], ["C", 0.4995, 0.8316, 0.6091], ["C", 0.5004, 0.3317, 0.6092], ["C", 0.6644, 0.6644, 0.6075], ["C", 0.8331, 0.9983, 0.6073], ["C", 0.6662, 0.1646, 0.6077], ["C", 0.8317, 0.4971, 0.609], ["C", 0.9985, 0.8305, 0.6095], ["C", 0.9989, 0.3316, 0.6095], ["Si", 0.1668, 0.6665, 0.5647], ["Si", 0.3331, 0.9998, 0.5648], ["Si", 0.1668, 0.1663, 0.5648], ["Si", 0.3335, 0.4995, 0.5648], ["Si", 0.4999, 0.833, 0.5654], ["Si", 0.5003, 0.3331, 0.5655], ["Si", 0.666, 0.6661, 0.5649], ["Si", 0.8332, 0.9997, 0.5648], ["Si", 0.6666, 0.1666, 0.565], ["Si", 0.8326, 0.4992, 0.5656], ["Si", 0.9995, 0.8326, 0.5655], ["Si", 0.9996, 0.333, 0.5656], ["C", 0.1667, 0.5, 0.5508], ["C", 0.3333, 0.8333, 0.5508], ["C", 0.1667, 1.0, 0.5508], ["C", 0.3333, 0.3333, 0.5508], ["C", 0.5, 0.6667, 0.5508], ["C", 0.5, 0.1667, 0.5508], ["C", 0.6667, 0.5, 0.5508], ["C", 0.8333, 0.8333, 0.5508], ["C", 0.6667, 1.0, 0.5508], ["C", 0.8333, 0.3333, 0.5508], ["C", 0.0, 0.6667, 0.5508], ["C", 0.0, 0.1667, 0.5508], ["Si", 0.1667, 0.5, 0.5078], ["Si", 0.3333, 0.8333, 0.5078], ["Si", 0.1667, 1.0, 0.5078], ["Si", 0.3333, 0.3333, 0.5078], ["Si", 0.5, 0.6667, 0.5078], ["Si", 0.5, 0.1667, 0.5078], ["Si", 0.6667, 0.5, 0.5078], ["Si", 0.8333, 0.8333, 0.5078], ["Si", 0.6667, 1.0, 0.5078], ["Si", 0.8333, 0.3333, 0.5078], ["Si", 0.0, 0.6667, 0.5078], ["Si", 0.0, 0.1667, 0.5078], ["C", 0.1667, 0.6667, 0.4935], ["C", 0.3333, 0.0, 0.4935], ["C", 0.1667, 0.1667, 0.4935], ["C", 0.3333, 0.5, 0.4935], ["C", 0.5, 0.8333, 0.4935], ["C", 0.5, 0.3333, 0.4935], ["C", 0.6667, 0.6667, 0.4935], ["C", 0.8333, 0.0, 0.4935], ["C", 0.6667, 0.1667, 0.4935], ["C", 0.8333, 0.5, 0.4935], ["C", 0.0, 0.8333, 0.4935], ["C", 0.0, 0.3333, 0.4935], ["Si", 0.1667, 0.6667, 0.4506], ["Si", 0.3333, 0.0, 0.4506], ["Si", 0.1667, 0.1667, 0.4506], ["Si", 0.3333, 0.5, 0.4506], ["Si", 0.5, 0.8333, 0.4506], ["Si", 0.5, 0.3333, 0.4506], ["Si", 0.6667, 0.6667, 0.4506], ["Si", 0.8333, 0.0, 0.4506], ["Si", 0.6667, 0.1667, 0.4506], ["Si", 0.8333, 0.5, 0.4506], ["Si", 0.0, 0.8333, 0.4506], ["Si", 0.0, 0.3333, 0.4506], ["C", 1.0, 0.5, 0.4365], ["C", 0.1667, 0.8333, 0.4365], ["C", 0.0, 0.0, 0.4365], ["C", 0.1667, 0.3333, 0.4365], ["C", 0.3333, 0.6667, 0.4365], ["C", 0.3333, 0.1667, 0.4365], ["C", 0.5, 0.5, 0.4365], ["C", 0.6667, 0.8333, 0.4365], ["C", 0.5, 1.0, 0.4365], ["C", 0.6667, 0.3333, 0.4365], ["C", 0.8333, 0.6667, 0.4365], ["C", 0.8333, 0.1667, 0.4365], ["Si", 1.0, 0.5, 0.3935], ["Si", 0.1667, 0.8333, 0.3935], ["Si", 0.0, 0.0, 0.3935], ["Si", 0.1667, 0.3333, 0.3935], ["Si", 0.3333, 0.6667, 0.3935], ["Si", 0.3333, 0.1667, 0.3935], ["Si", 0.5, 0.5, 0.3935], ["Si", 0.6667, 0.8333, 0.3935], ["Si", 0.5, 1.0, 0.3935], ["Si", 0.6667, 0.3333, 0.3935], ["Si", 0.8333, 0.6667, 0.3935], ["Si", 0.8333, 0.1667, 0.3935], ["C", 0.1667, 0.6667, 0.3791], ["C", 0.3333, 0.0, 0.3791], ["C", 0.1667, 0.1667, 0.3791], ["C", 0.3333, 0.5, 0.3791], ["C", 0.5, 0.8333, 0.3791], ["C", 0.5, 0.3333, 0.3791], ["C", 0.6667, 0.6667, 0.3791], ["C", 0.8333, 0.0, 0.3791], ["C", 0.6667, 0.1667, 0.3791], ["C", 0.8333, 0.5, 0.3791], ["C", 0.0, 0.8333, 0.3791], ["C", 0.0, 0.3333, 0.3791], ["H", 0.1667, 0.6667, 0.3549], ["H", 0.3333, 0.0, 0.3549], ["H", 0.1667, 0.1667, 0.3549], ["H", 0.3333, 0.5, 0.3549], ["H", 0.5, 0.8333, 0.3549], ["H", 0.5, 0.3333, 0.3549], ["H", 0.6667, 0.6667, 0.3549], ["H", 0.8333, 0.0, 0.3549], ["H", 0.6667, 0.1667, 0.3549], ["H", 0.8333, 0.5, 0.3549], ["H", 0.0, 0.8333, 0.3549], ["H", 0.0, 0.3333, 0.3549], ["Si", 0.0014, 0.5008, 0.0], ["Si", 0.1675, 0.8375, 0.0], ["Si", 0.9963, 0.9971, 0.9998], ["Si", 0.1704, 0.3327, 0.9987], ["Si", 0.3353, 0.6714, 0.9998], ["Si", 0.3309, 0.1653, 0.0028], ["Si", 0.4989, 0.4987, 0.9999], ["Si", 0.6638, 0.8373, 0.9983], ["Si", 0.4986, 0.0019, 0.0003], ["Si", 0.6687, 0.337, 0.0001], ["Si", 0.8357, 0.6688, 0.0005], ["Si", 0.8346, 0.171, 0.9985], ["C", 0.167, 0.6691, 0.0134], ["C", 0.3331, 0.0006, 0.0153], ["C", 0.1635, 0.1654, 0.0143], ["C", 0.3341, 0.5021, 0.0135], ["C", 0.5, 0.8359, 0.0145], ["C", 0.5002, 0.334, 0.0145], ["C", 0.6664, 0.6684, 0.0123], ["C", 0.8319, 0.001, 0.0134], ["C", 0.6665, 0.169, 0.0136], ["C", 0.8355, 0.5022, 0.0147], ["C", 0.0002, 0.8341, 0.0147], ["C", 0.0045, 0.3359, 0.0133], ["Si", 0.1666, 0.667, 0.0568], ["Si", 0.3332, 0.9997, 0.0576], ["Si", 0.1652, 0.1663, 0.0572], ["Si", 0.3332, 0.5002, 0.0567], ["Si", 0.5003, 0.8339, 0.0571], ["Si", 0.5004, 0.3335, 0.0573], ["Si", 0.6664, 0.6671, 0.0564], ["Si", 0.8327, 1.0, 0.0565], ["Si", 0.6665, 0.1669, 0.0567], ["Si", 0.834, 0.5003, 0.0573], ["Si", 0.0, 0.8334, 0.0573], ["Si", 0.0013, 0.3338, 0.0565], ["C", 0.1667, 0.5, 0.0713], ["C", 0.3333, 0.8333, 0.0713], ["C", 0.1667, 1.0, 0.0713], ["C", 0.3333, 0.3333, 0.0713], ["C", 0.5, 0.6667, 0.0713], ["C", 0.5, 0.1667, 0.0713], ["C", 0.6667, 0.5, 0.0713], ["C", 0.8333, 0.8333, 0.0713], ["C", 0.6667, 1.0, 0.0713], ["C", 0.8333, 0.3333, 0.0713], ["C", 0.0, 0.6667, 0.0713], ["C", 0.0, 0.1667, 0.0713], ["Si", 0.1667, 0.5, 0.1143], ["Si", 0.3333, 0.8333, 0.1143], ["Si", 0.1667, 1.0, 0.1143], ["Si", 0.3333, 0.3333, 0.1143], ["Si", 0.5, 0.6667, 0.1143], ["Si", 0.5, 0.1667, 0.1143], ["Si", 0.6667, 0.5, 0.1143], ["Si", 0.8333, 0.8333, 0.1143], ["Si", 0.6667, 1.0, 0.1143], ["Si", 0.8333, 0.3333, 0.1143], ["Si", 0.0, 0.6667, 0.1143], ["Si", 0.0, 0.1667, 0.1143], ["C", 0.1667, 0.6667, 0.1286], ["C", 0.3333, 0.0, 0.1286], ["C", 0.1667, 0.1667, 0.1286], ["C", 0.3333, 0.5, 0.1286], ["C", 0.5, 0.8333, 0.1286], ["C", 0.5, 0.3333, 0.1286], ["C", 0.6667, 0.6667, 0.1286], ["C", 0.8333, 0.0, 0.1286], ["C", 0.6667, 0.1667, 0.1286], ["C", 0.8333, 0.5, 0.1286], ["C", 0.0, 0.8333, 0.1286], ["C", 0.0, 0.3333, 0.1286], ["Si", 0.1667, 0.6667, 0.1715], ["Si", 0.3333, 0.0, 0.1715], ["Si", 0.1667, 0.1667, 0.1715], ["Si", 0.3333, 0.5, 0.1715], ["Si", 0.5, 0.8333, 0.1715], ["Si", 0.5, 0.3333, 0.1715], ["Si", 0.6667, 0.6667, 0.1715], ["Si", 0.8333, 0.0, 0.1715], ["Si", 0.6667, 0.1667, 0.1715], ["Si", 0.8333, 0.5, 0.1715], ["Si", 0.0, 0.8333, 0.1715], ["Si", 0.0, 0.3333, 0.1715], ["C", 1.0, 0.5, 0.1856], ["C", 0.1667, 0.8333, 0.1856], ["C", 0.0, 0.0, 0.1856], ["C", 0.1667, 0.3333, 0.1856], ["C", 0.3333, 0.6667, 0.1856], ["C", 0.3333, 0.1667, 0.1856], ["C", 0.5, 0.5, 0.1856], ["C", 0.6667, 0.8333, 0.1856], ["C", 0.5, 1.0, 0.1856], ["C", 0.6667, 0.3333, 0.1856], ["C", 0.8333, 0.6667, 0.1856], ["C", 0.8333, 0.1667, 0.1856], ["Si", 1.0, 0.5, 0.2286], ["Si", 0.1667, 0.8333, 0.2286], ["Si", 0.0, 0.0, 0.2286], ["Si", 0.1667, 0.3333, 0.2286], ["Si", 0.3333, 0.6667, 0.2286], ["Si", 0.3333, 0.1667, 0.2286], ["Si", 0.5, 0.5, 0.2286], ["Si", 0.6667, 0.8333, 0.2286], ["Si", 0.5, 1.0, 0.2286], ["Si", 0.6667, 0.3333, 0.2286], ["Si", 0.8333, 0.6667, 0.2286], ["Si", 0.8333, 0.1667, 0.2286], ["C", 0.1667, 0.6667, 0.2429], ["C", 0.3333, 0.0, 0.2429], ["C", 0.1667, 0.1667, 0.2429], ["C", 0.3333, 0.5, 0.2429], ["C", 0.5, 0.8333, 0.2429], ["C", 0.5, 0.3333, 0.2429], ["C", 0.6667, 0.6667, 0.2429], ["C", 0.8333, 0.0, 0.2429], ["C", 0.6667, 0.1667, 0.2429], ["C", 0.8333, 0.5, 0.2429], ["C", 0.0, 0.8333, 0.2429], ["C", 0.0, 0.3333, 0.2429], ["H", 0.1667, 0.6667, 0.2672], ["H", 0.3333, 0.0, 0.2672], ["H", 0.1667, 0.1667, 0.2672], ["H", 0.3333, 0.5, 0.2672], ["H", 0.5, 0.8333, 0.2672], ["H", 0.5, 0.3333, 0.2672], ["H", 0.6667, 0.6667, 0.2672], ["H", 0.8333, 0.0, 0.2672], ["H", 0.6667, 0.1667, 0.2672], ["H", 0.8333, 0.5, 0.2672], ["H", 0.0, 0.8333, 0.2672], ["H", 0.0, 0.3333, 0.2672], ["O", 0.0469, 0.6929, 0.7937], ["O", 0.8687, 0.4026, 0.8451], ["Ca", 0.6503, 0.7171, 0.8868], ["Ti", 0.6657, 0.6654, 0.6881], ["O", 0.2238, 0.5839, 0.7674], ["Ca", 0.3302, 0.7599, 0.8683], ["O", 0.1959, 0.3306, 0.961], ["Ti", 0.1543, 0.1348, 0.7985], ["O", 0.8784, 0.3715, 0.7738], ["O", 0.6747, 0.5386, 0.7142], ["O", 0.3445, 0.7218, 0.8161], ["Ti", 0.9247, 0.4824, 0.8039], ["O", 0.3689, 0.8896, 0.913], ["O", 0.665, 0.3128, 0.6613], ["O", 0.4906, 0.6397, 0.7075], ["O", 0.6519, 0.9544, 0.9064], ["O", 0.0007, 0.0184, 0.6589], ["O", 0.3236, 0.154, 0.6597], ["O", 0.1116, 0.5568, 0.8823], ["Ti", 0.4098, 0.1084, 0.762], ["O", 0.085, 0.441, 0.8171], ["O", 0.8411, 0.1847, 0.9628], ["O", 0.8875, 0.8697, 0.9051], ["O", 0.489, 0.1365, 0.7998], ["O", 0.9783, 0.1164, 0.7764], ["Ca", 0.8406, 0.4987, 0.6916], ["O", 0.8217, 0.1006, 0.8303], ["Ti", 0.2722, 0.4994, 0.8018], ["Ti", 0.9583, 0.2756, 0.8475], ["Ti", 0.9919, 0.8428, 0.9335], ["O", 0.2976, 0.3564, 0.9029], ["O", 0.4342, 0.6831, 0.9083], ["O", 0.0158, 0.5279, 0.6592], ["Ca", 0.6102, 0.518, 0.7654], ["O", 0.2124, 0.0477, 0.7717], ["O", 0.3579, 0.8966, 0.7628], ["O", 0.6473, 0.8975, 0.7867], ["Ti", 0.336, 0.9797, 0.6866], ["Ti", 0.9467, 0.5537, 0.8772], ["O", 0.851, 0.6708, 0.9627], ["O", 0.3704, 0.5096, 0.8423], ["O", 0.3231, 0.1604, 0.9654], ["Ti", 0.8658, 0.7209, 0.8137], ["O", 0.1157, 0.253, 0.8531], ["Ca", 0.0914, 0.9463, 0.8651], ["Ca", 0.8697, 0.0615, 0.9294], ["O", 0.6868, 0.8324, 0.6591], ["O", 0.4863, 0.3155, 0.8591], ["Ti", 0.4926, 0.829, 0.9351], ["Ti", 0.4317, 0.1238, 0.8392], ["Ti", 0.3134, 0.3399, 0.8607], ["Ti", 0.8457, 0.9752, 0.7985], ["Ti", 0.5515, 0.7577, 0.8145], ["O", 0.2926, 0.3286, 0.7075], ["Ti", 0.8446, 0.5033, 0.9416], ["Ti", 0.3223, 0.5004, 0.6874], ["Ca", 0.0118, 0.3209, 0.741], ["O", 0.6867, 0.3657, 0.9632], ["Ti", 0.5961, 0.3313, 0.8938], ["O", 0.1877, 0.8314, 0.6589], ["Ca", 0.0127, 0.8591, 0.7375], ["O", 0.1842, 0.3272, 0.6588], ["O", 0.995, 0.967, 0.8206], ["O", 0.4853, 0.4751, 0.9622], ["O", 0.5696, 0.8622, 0.8519], ["O", 0.4958, 0.1098, 0.7124], ["O", 0.1666, 0.9767, 0.9141], ["O", 0.1779, 0.5103, 0.7073], ["O", 0.7145, 0.7475, 0.8301], ["O", 0.9973, 0.5034, 0.9618], ["O", 0.3003, 0.9459, 0.8491], ["Ca", 0.4939, 0.319, 0.6979], ["O", 0.9649, 0.6648, 0.9139], ["O", 0.6476, 0.8431, 0.9612], ["O", 0.3287, 0.8247, 0.7045], ["O", 0.3157, 0.6393, 0.6586], ["O", 0.8099, 0.1375, 0.6595], ["O", 0.8021, 0.6499, 0.6598], ["O", 0.24, 0.3274, 0.7873], ["O", 0.4782, 0.2875, 0.7508], ["O", 0.6873, 0.0, 0.7086], ["O", 0.8732, 0.1934, 0.884], ["O", 0.8472, 0.803, 0.7773], ["Ti", 0.1607, 0.1604, 0.6874], ["O", 0.0389, 0.6775, 0.7135], ["Ti", 0.8318, 0.9897, 0.6874], ["Ti", 0.2376, 0.7418, 0.7853], ["O", 0.4986, 0.5063, 0.6602], ["O", 0.4446, 0.2076, 0.9184], ["O", 0.2687, 0.1628, 0.8335], ["O", 0.8119, 0.8305, 0.7084], ["O", 0.8012, 0.4001, 0.9041], ["Ti", 0.3597, 0.3214, 0.9402], ["Ca", 0.2012, 0.5099, 0.9276], ["Ca", 0.5026, 0.8225, 0.7373], ["O", 0.9514, 0.6993, 0.8516], ["O", 0.1714, 0.8568, 0.9627], ["O", 0.9858, 0.9774, 0.9625], ["O", 0.9982, 0.1278, 0.7092], ["O", 0.4782, 0.9918, 0.9631], ["O", 0.2036, 0.0264, 0.7071], ["Ti", 0.675, 0.1532, 0.6901], ["O", 0.4763, 0.6069, 0.7867], ["O", 0.7687, 0.5338, 0.8031], ["O", 0.5866, 0.1451, 0.8667], ["Ti", 0.3291, 0.003, 0.9361], ["Ti", 0.1606, 0.6624, 0.6886], ["Ti", 0.6852, 0.047, 0.8696], ["O", 0.8084, 0.2914, 0.7115], ["O", 0.4958, 0.0141, 0.6589], ["O", 0.3409, 0.6821, 0.9627], ["O", 0.6224, 0.4998, 0.9042]]}, "definitions": "The barrier for holes is the channel's valence edge less the insulator's, and that for electrons is the insulator's conduction edge less the channel's. By our own rule, the glass's valence edge passes over one filled level for every 20 anions, which in oxides usually puts it 0.2 to 0.7 eV under the highest, and with nitrogen can put it further. Its conduction edge passes over up to as many empty levels that are spread over fewer than ten atoms.", "run_times": ["r²SCAN and HSE06 on the channel's crystal (8 atoms): 8 s on 16 vCPUs (Intel Xeon).", "melt, quench and vibrations of the glass with PET-MAD, 6 runs (108 atoms): 1,785 to 2,761 s each on 4 vCPUs (AMD EPYC).", "r²SCAN relaxation of the glass in the DFT code, 6 runs (108 atoms): 298 to 961 s each on 16 vCPUs (Intel Xeon).", "levels of the glass in the DFT code, once with HSE06 and twice with dielectric-dependent PBE0, 6 runs (108 atoms): 415 to 753 s each on 16 vCPUs (Intel Xeon).", "melt and quench of the insulator on the channel with PET-MAD, 10 runs (280 atoms): 1,020 to 1,749 s each on 16 vCPUs (AMD EPYC, Intel Xeon).", "r²SCAN relaxation of the stack in the DFT code, 10 runs (376 atoms): 242 to 512 s each on 16 vCPUs (Intel Xeon)."]}